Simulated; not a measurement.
{"formula": "BaB2S3O13", "space_group": "Pnma", "property": "band gap under pressure", "method": {"name": "r²SCAN, from cells of slightly less and more volume with the shape and atoms relaxed, at 0 K", "program": "dft", "known_error": "In our tests of r²SCAN on nine mostly stiff crystals without moments, the gap's dE/d ln V was on average 1.0 eV from the measured one and its dE/dP 7 meV per GPa, though a soft crystal's error per GPa can be many times that."}, "notes": ["The remaining notes are on the crystal's structure and ground state.", "The gap in r²SCAN is typically 20 to 30% too narrow, by our tests."], "structure": {"cell": {"a": 17.283, "b": 12.519, "c": 4.438}, "sites": [["Ba", "4c", 0.2166, 0.25, 0.0256], ["B", "8d", 0.0816, 0.6502, 0.5624], ["S", "4c", 0.0449, 0.25, 0.6381], ["S", "8d", 0.1497, 0.564, 0.0566], ["O", "4c", 0.0473, 0.25, 0.96], ["O", "4c", 0.1218, 0.25, 0.5081], ["O", "4c", 0.3813, 0.25, 0.0319], ["O", "8d", 0.0013, 0.1526, 0.5199], ["O", "8d", 0.0808, 0.6067, 0.8793], ["O", "8d", 0.1215, 0.5654, 0.3826], ["O", "8d", 0.165, 0.0453, 0.9824], ["O", "8d", 0.2152, 0.6356, 0.0225]], "relaxed_in": "r²SCAN", "starting_structure": "a calculated one from the Materials Project"}, "values": {"gap_slope_with_pressure_meV_per_GPa": 58.7, "gap_slope_with_log_volume_eV": -1.99, "least_direct_gap_slope_with_log_volume_eV": -2.94, "hydrostatic_bulk_modulus_GPa": 33.8}, "ground_state": {"method": "r²SCAN", "program": "dft", "energy_above_hull_meV_per_atom": 0, "band_gap_eV": 7.23, "magnetic_order": "none"}, "notes_on_the_results": {"notes": ["With 2% less and more volume (steps of 0.02 in ln V), and the shape and atoms relaxed, the pressure changes by +0.71 and −0.64 GPa, which is a bulk modulus of 33.8 GPa. Each 1% of volume changes a by 0.29%, b by 0.51% and c by 0.20%.", "The r²SCAN gap changes by +37 meV when squeezed and by −42 meV when stretched, so dE/d ln V is −1.99 eV and dE/dP is 58.7 meV per GPa.", "The least direct gap changes by +56 meV when squeezed and by −61 meV when stretched, so its dE/d ln V is −2.94 eV and its dE/dP is 86.8 meV per GPa."]}, "run_times": {"this_property": ["r²SCAN relaxation in a fixed cell, 6 runs (76 atoms, 60 k-points): from 29 s (2 steps) to 3.5 min (7 steps) on 16 vCPUs, summing to 11 min.", "r²SCAN single point with band energies, 3 runs (76 atoms, 12 k-points): from 36 s to 68 s (both of those: bands at 25 k-points) on 16 vCPUs (Intel Xeon), summing to 2.5 min.", "Together these used 3.6 vCPU-hours."]}}